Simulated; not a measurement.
{"formula": "AuCrI4", "space_group": "C2/c", "property": "electric field gradients and quadrupole couplings", "method": {"name": "r²SCAN+U+rVV10 (U = 1 eV on Cr)", "program": "dft", "known_error": "These runs use the DFT code's usual PAW data, as the ground state did."}, "notes": ["The gradients are for atoms at rest. Vzz is the tensor's principal value of largest size. A coupling is the size of eQVzz/h, for the isotope's tabulated quadrupole moment Q (Stone, IAEA, INDC(NDS)-0833, 2021). A site's number counts its element's sites in the structure's order.", "Spin–orbit coupling is left out, which can move the gradients at and beside Au and I. In our tests it moved some heavy elements' by next to nothing, and Bi's in Bi₂Se₃ by over half.", "The gradients are those of the magnetic state, whose order, uneven filling of the orbitals or slight distortion can give a site a gradient or an asymmetry that the structure's symmetry forbids. Where it makes a site's atoms differ, the largest is given. An NQR line leaves out the hyperfine field of that order, which would split it.", "The remaining notes are on the crystal's structure and ground state.", "In our tests on five chlorides and bromides, the gap in r²SCAN with a U was up to 1.5 eV too narrow.", "With spin–orbit coupling a gap in r²SCAN+U+rVV10 is usually too narrow, so it needn't be nearer the real one than the gap without.", "r²SCAN+U+rVV10 can choose the wrong magnetic order, or give one to a crystal that really has none."], "caution": "The crystal's structure or ground state is in some doubt; see the notes after the results.", "values": {"sites": {"Au": {"Vzz_1e21_V_per_m2": -38.6, "asymmetry": 0.05, "Vzz_axis": "towards a neighbouring I", "isotope": "197Au", "quadrupole_coupling_size_MHz": 510, "highest_NQR_line_MHz": 255}, "Cr": {"Vzz_1e21_V_per_m2": -0.24, "asymmetry": 0.53, "isotope": "53Cr", "quadrupole_coupling_size_MHz": 0.853, "highest_NQR_line_MHz": 0.446}, "I1": {"Vzz_1e21_V_per_m2": -45.2, "asymmetry": 0.29, "isotope": "127I", "quadrupole_coupling_size_MHz": 753, "highest_NQR_line_MHz": 222}, "I2": {"Vzz_1e21_V_per_m2": -51.0, "asymmetry": 0.6, "isotope": "127I", "quadrupole_coupling_size_MHz": 848, "highest_NQR_line_MHz": 240}}}, "structure": {"cell": {"a": 7.037, "b": 19.799, "c": 6.894, "beta": 97.81}, "sites": [["Au", "4e", 0, 0.1556, 0.25], ["Cr", "4e", 0, 0.5514, 0.25], ["I", "8f", 0.2232, 0.4537, 0.4565], ["I", "8f", 0.2193, 0.3472, 0.9517]], "relaxed_in": "r²SCAN+U+rVV10 (U = 1 eV on Cr)", "starting_structure": "a calculated one from the Alexandria database"}, "ground_state": {"method": "r²SCAN+U+rVV10", "program": "dft", "energy_above_hull_meV_per_atom": 92, "magnetic_order": "ferromagnetic", "kind_of_order_is_decided_in_this_method": false}, "notes_on_the_results": {"notes": ["By Löwdin's projections in the DFT code, Au's d orbitals hold 9.78 electrons, and dxy + dx²−y² − (dxz + dyz)/2 − dz² is +0.17, with z along the axis of Vzz. These counts move charge from anions to cations, so they compare only between sites with like neighbours, and to about 0.03 electron. A positive imbalance makes Vzz more positive, but uneven p orbitals, which aren't counted, often outweigh it.", "The gradient at Au is less sure than the known error says. Those of linear gold(I) were 11 to 38% too small, and those of square-planar gold(III) up to 1.9 mm/s off, most of all where the measured one is near zero.", "The remaining notes are on the crystal's structure and ground state.", "The magnetic order is undecided, since the lowest states are too close to rank with confidence.", "The gap depends on the order: in r²SCAN+U+rVV10 and on the same k-points, another state, with opposed spins and no net moment, has a gap that is 0.10 eV wider."]}, "run_times": {"this_property": ["r²SCAN+U+rVV10 single point with electric field gradients (12 atoms, 96 k-points, spin-polarised): 49 s on 16 vCPUs (Intel Xeon).", "r²SCAN+U+rVV10 single point (12 atoms, 96 k-points, spin-polarised): 89 s on 16 vCPUs (Intel Xeon).", "Together these used 37 vCPU-minutes."]}}